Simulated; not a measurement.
{"material": "amorphous Si₀.₉Be₀.₁O₁.₉ on Si", "family": "amorphous insulators on silicon, germanium and other cubic channels", "design": {"channel": "Si", "host": "Si", "guest": "Be", "share": 0.1, "nitrogen": 0}, "what": "one periodic stack of amorphous Si₀.₉Be₀.₁O₁.₉ and Si(001), with two interfaces", "formula": "Be4O100Si128", "method": "A stack is periodic, with two abrupt interfaces on Si(001), and has no native oxide, interlayer, hydrogen or fixed charge. The insulator has just enough extra anions to take the electrons of the faces' cut bonds. The insulator was melted and quenched between the faces by the learned potential PET-MAD, with every mass set to 25 u, under restraints that keep the channel whole, its back bonds free of anions, the anions apart and the film unpolarised. Then r²SCAN relaxed it for up to about eight steps at one k-point, with the channel's inner planes held, and lined up the two sides by the potentials at their atoms. The insulator's edges are medians over 6 cells of the glass alone, which PET-MAD quenched and r²SCAN relaxed. They are from PBE0 with 1/ε∞ of exact exchange, in one snapshot of PET-MAD's zero-point and 300 K vibrations. The channel's edges are HSE06's at r²SCAN's lattice, with the valence edge raised as spin–orbit coupling raises r²SCAN's. The code is our DFT code, but for the channel's lattice and spin–orbit shift and the glass's ε∞, which are VASP's.", "check_against_measurements": {"summary": "This method failed its check, against internal photoemission from one group on 12 channels and photoemission from seven groups on silicon. Between channels, a change in the insulator's conduction edge over the channel's valence edge was 0.68 eV off (root mean square), where 0.5 was allowed and predicting no change gives 0.70. A change of insulator was 0.69 eV off for electrons, against 0.64, and 0.87 for holes, against 0.92. Without silica, both were about twice as far off as predicting no change. Against internal photoemission, the conduction edges of insulators other than silica lay 0.5 eV too low on silicon, on average, and 0.5 eV too high on germanium. Barriers for holes were 0.7 eV too high on average, and Al₂O₃'s and HfO₂'s on silicon 0.9 to 2.3 eV too high. Nine of the alloy channels weren't compared, SiGe among them. The channel's gap, which the barrier for electrons subtracts, is unchecked, as are the density, the permittivity and the bonds.", "properties": {}}, "caveats": ["The potential feels no long-range field, and it sets where the ions near the interface end up, and so the interface's dipole. Melting eight pairs again in r²SCAN moved their mean barriers by up to 0.7 eV, and the standard errors leave that out.", "A stack has a gap if r²SCAN gives it over 0.3 eV at its one k-point. The others are averaged in, and the mean is unsound if they are the majority.", "By our own rule, a cell is partly crystallised if its cations' strongest Bragg peak is over half a perfect crystal's. Glassy ones have 0.15 to 0.4 of it, and some lie between.", "The hybrid's gaps of these glasses can miss those of real films by about 2 eV either way. Silica's is 9.9 eV against a measured 8.9 (Afanas'ev and Stesmans, 2000)."], "against_photoemission": "This very pair wasn't compared. In the check's SiO₂ on Si, the insulator's conduction edge over the channel's valence edge is 0.11 eV below the median of 3 series of measurements (whose values span 0.2 eV), and the barrier for holes is 1.13 eV above the median of 5 series of measurements (whose values span 0.5 eV). This design may miss by another amount.", "this_stack": {"electron_barrier_ev": 4.481, "hole_barrier_ev": 3.92, "r2scan_gap_at_one_k_point_ev": 0.053}, "mean_of_all_stacks": {"electron_barrier_ev": 3.124, "hole_barrier_ev": 5.275, "percent_with_a_gap": 60.0}, "partly_crystallised": false, "strongest_bragg_peak_of_the_cations": 0.258, "mean_atom_of_the_channel_faces": {"bonds_to_insulator_anions": 2.0, "bonds_to_insulator_cations": 0.0, "bonds_along_the_face": 0.0, "share_with_under_four_bonds": 0.062}, "largest_force_left_ev_angstrom": 0.13, "quench_ps": 13.8, "structure_from_learned_potential": {"lattice_angstrom": [[10.88, 0.0, 0.0], [0.0, 10.88, 0.0], [0.0, 0.0, 32.635]], "sites_fractional": [["Si", 0.9657, 0.9902, 0.417], ["Si", 0.2894, 0.2888, 0.4272], ["Si", 0.9918, 0.5175, 0.4073], ["Si", 0.2708, 0.7697, 0.4139], ["Si", 0.4621, 0.9878, 0.4199], ["Si", 0.7551, 0.2531, 0.4172], ["Si", 0.4871, 0.5122, 0.4225], ["Si", 0.7747, 0.7719, 0.4139], ["Si", 0.1307, 0.3736, 0.3812], ["Si", 0.3711, 0.1382, 0.378], ["Si", 0.1236, 0.887, 0.378], ["Si", 0.3791, 0.6303, 0.3732], ["Si", 0.6303, 0.3936, 0.3801], ["Si", 0.8644, 0.1239, 0.3719], ["Si", 0.621, 0.8841, 0.3789], ["Si", 0.8733, 0.642, 0.3669], ["Si", 0.0022, 0.2515, 0.3356], ["Si", 0.25, 0.0081, 0.3349], ["Si", 0.0124, 0.7614, 0.3316], ["Si", 0.2491, 0.5006, 0.3348], ["Si", 0.5068, 0.2576, 0.3365], ["Si", 0.7429, 0.9978, 0.3324], ["Si", 0.5053, 0.7551, 0.3338], ["Si", 0.7494, 0.5016, 0.3324], ["Si", 0.125, 0.125, 0.2917], ["Si", 0.375, 0.375, 0.2917], ["Si", 0.125, 0.625, 0.2917], ["Si", 0.375, 0.875, 0.2917], ["Si", 0.625, 0.125, 0.2917], ["Si", 0.875, 0.375, 0.2917], ["Si", 0.625, 0.625, 0.2917], ["Si", 0.875, 0.875, 0.2917], ["Si", 0.0, 0.0, 0.25], ["Si", 0.25, 0.25, 0.25], ["Si", 0.0, 0.5, 0.25], ["Si", 0.25, 0.75, 0.25], ["Si", 0.5, 0.0, 0.25], ["Si", 0.75, 0.25, 0.25], ["Si", 0.5, 0.5, 0.25], ["Si", 0.75, 0.75, 0.25], ["Si", 0.125, 0.375, 0.2084], ["Si", 0.375, 0.125, 0.2084], ["Si", 0.125, 0.875, 0.2084], ["Si", 0.375, 0.625, 0.2084], ["Si", 0.625, 0.375, 0.2084], ["Si", 0.875, 0.125, 0.2084], ["Si", 0.625, 0.875, 0.2084], ["Si", 0.875, 0.625, 0.2084], ["Si", 0.0, 0.25, 0.1667], ["Si", 0.25, 0.0, 0.1667], ["Si", 0.0, 0.75, 0.1667], ["Si", 0.25, 0.5, 0.1667], ["Si", 0.5, 0.25, 0.1667], ["Si", 0.75, 0.0, 0.1667], ["Si", 0.5, 0.75, 0.1667], ["Si", 0.75, 0.5, 0.1667], ["Si", 0.125, 0.125, 0.125], ["Si", 0.375, 0.375, 0.125], ["Si", 0.125, 0.625, 0.125], ["Si", 0.375, 0.875, 0.125], ["Si", 0.625, 0.125, 0.125], ["Si", 0.875, 0.375, 0.125], ["Si", 0.625, 0.625, 0.125], ["Si", 0.875, 0.875, 0.125], ["Si", 0.0089, 0.9938, 0.0853], ["Si", 0.2554, 0.2448, 0.0828], ["Si", 0.0013, 0.4958, 0.0833], ["Si", 0.2582, 0.7414, 0.0853], ["Si", 0.5069, 0.9987, 0.0824], ["Si", 0.7479, 0.2488, 0.0829], ["Si", 0.5003, 0.5017, 0.0825], ["Si", 0.7523, 0.7424, 0.0817], ["Si", 0.1288, 0.3689, 0.0426], ["Si", 0.3873, 0.1285, 0.0405], ["Si", 0.1345, 0.864, 0.0459], ["Si", 0.3737, 0.6208, 0.0398], ["Si", 0.6203, 0.3759, 0.0409], ["Si", 0.8794, 0.1143, 0.0458], ["Si", 0.6275, 0.8689, 0.0396], ["Si", 0.8825, 0.619, 0.0395], ["Si", 0.981, 0.2574, 0.0051], ["Si", 0.2735, 0.9767, 0.0076], ["Si", 0.0225, 0.7418, 0.0], ["Si", 0.2264, 0.5111, 0.9996], ["Si", 0.5098, 0.2516, 0.9938], ["Si", 0.8004, 0.9543, 0.0059], ["Si", 0.4737, 0.772, 0.9986], ["Si", 0.7741, 0.4688, 0.0016], ["O", 0.6451, 0.6104, 0.8102], ["O", 0.1899, 0.0508, 0.9742], ["O", 0.4554, 0.3021, 0.9512], ["Si", 0.631, 0.9323, 0.7896], ["Si", 0.9173, 0.3296, 0.6405], ["O", 0.5142, 0.2688, 0.5085], ["O", 0.276, 0.3158, 0.6355], ["O", 0.2151, 0.3249, 0.5552], ["O", 0.8328, 0.9316, 0.5317], ["Si", 0.2563, 0.6042, 0.6322], ["O", 0.9786, 0.5604, 0.4529], ["O", 0.8724, 0.2956, 0.4462], ["O", 0.0346, 0.3091, 0.6106], ["O", 0.3721, 0.8798, 0.987], ["O", 0.0412, 0.7822, 0.9513], ["O", 0.3146, 0.691, 0.5263], ["O", 0.3354, 0.701, 0.9066], ["Si", 0.0144, 0.705, 0.9106], ["Si", 0.0344, 0.0744, 0.8579], ["O", 0.3857, 0.5284, 0.6384], ["Si", 0.7, 0.1115, 0.9421], ["Si", 0.7835, 0.4863, 0.5511], ["O", 0.2778, 0.0544, 0.7605], ["O", 0.3233, 0.3895, 0.8074], ["O", 0.1398, 0.0704, 0.8241], ["O", 0.9325, 0.6303, 0.7217], ["Si", 0.7633, 0.6569, 0.6152], ["O", 0.1169, 0.6052, 0.8986], ["O", 0.6596, 0.1848, 0.4478], ["Si", 0.2565, 0.5964, 0.883], ["Si", 0.9576, 0.4859, 0.7132], ["Si", 0.6278, 0.9359, 0.8789], ["O", 0.4635, 0.1593, 0.7196], ["O", 0.9003, 0.8478, 0.0058], ["O", 0.6481, 0.7893, 0.5053], ["Si", 0.3397, 0.3414, 0.9194], ["Si", 0.4831, 0.7125, 0.9079], ["O", 0.9278, 0.4065, 0.9142], ["O", 0.0966, 0.0359, 0.9018], ["O", 0.1895, 0.0959, 0.5301], ["O", 0.5221, 0.5834, 0.4631], ["O", 0.8829, 0.6382, 0.9167], ["O", 0.8576, 0.1644, 0.5159], ["Si", 0.617, 0.521, 0.8488], ["Si", 0.1946, 0.7259, 0.5003], ["Si", 0.9616, 0.5969, 0.5014], ["O", 0.3238, 0.4306, 0.7076], ["Si", 0.143, 0.1291, 0.9364], ["O", 0.2623, 0.6214, 0.8334], ["O", 0.0089, 0.2052, 0.9527], ["O", 0.8995, 0.1316, 0.7437], ["O", 0.9808, 0.2109, 0.8704], ["Be", 0.2886, 0.5167, 0.8007], ["O", 0.2791, 0.4352, 0.9622], ["O", 0.7627, 0.7691, 0.5825], ["Si", 0.9452, 0.2048, 0.4791], ["Si", 0.77, 0.7961, 0.5326], ["O", 0.6395, 0.0699, 0.5201], ["O", 0.7444, 0.4848, 0.8718], ["O", 0.6921, 0.25, 0.7204], ["Si", 0.8421, 0.2476, 0.7202], ["O", 0.6328, 0.1354, 0.6557], ["O", 0.0977, 0.4648, 0.7275], ["O", 0.2736, 0.7285, 0.6075], ["O", 0.7811, 0.3094, 0.6207], ["O", 0.0974, 0.6227, 0.5166], ["O", 0.0347, 0.9561, 0.7642], ["O", 0.793, 0.0086, 0.9594], ["O", 0.3698, 0.8733, 0.4292], ["Si", 0.8343, 0.7352, 0.7075], ["Si", 0.4262, 0.3103, 0.8307], ["O", 0.4722, 0.0574, 0.4639], ["O", 0.6226, 0.9972, 0.8345], ["O", 0.2205, 0.846, 0.7967], ["O", 0.6079, 0.0463, 0.9111], ["O", 0.9173, 0.9936, 0.8438], ["Si", 0.8173, 0.5078, 0.9137], ["O", 0.216, 0.6905, 0.4514], ["O", 0.7633, 0.0928, 0.5879], ["Si", 0.3764, 0.3962, 0.662], ["O", 0.628, 0.1645, 0.9814], ["O", 0.8793, 0.3826, 0.7384], ["O", 0.2696, 0.2517, 0.4741], ["O", 0.4892, 0.4568, 0.5634], ["O", 0.0557, 0.2831, 0.4974], ["O", 0.543, 0.5983, 0.8838], ["O", 0.7637, 0.9751, 0.7712], ["Si", 0.5568, 0.5878, 0.5743], ["O", 0.6708, 0.5816, 0.5397], ["O", 0.9335, 0.4599, 0.6648], ["O", 0.896, 0.4759, 0.5196], ["Si", 0.5627, 0.3321, 0.5508], ["Si", 0.5701, 0.1472, 0.4859], ["Be", 0.6259, 0.6761, 0.4772], ["Si", 0.8739, 0.8523, 0.8521], ["O", 0.5183, 0.8394, 0.8857], ["O", 0.7315, 0.4969, 0.9544], ["O", 0.1231, 0.6164, 0.9937], ["O", 0.8433, 0.5442, 0.5931], ["O", 0.4012, 0.2676, 0.8775], ["O", 0.5091, 0.3349, 0.6695], ["O", 0.9119, 0.2278, 0.6767], ["O", 0.2254, 0.2411, 0.9242], ["Si", 0.8959, 0.9831, 0.7477], ["Si", 0.701, 0.734, 0.7894], ["O", 0.7276, 0.6677, 0.4434], ["O", 0.449, 0.1893, 0.8015], ["O", 0.8334, 0.7672, 0.8135], ["O", 0.8747, 0.8759, 0.4301], ["O", 0.9965, 0.7946, 0.8719], ["Si", 0.2243, 0.5364, 0.7184], ["Si", 0.9199, 0.2612, 0.9119], ["O", 0.563, 0.2369, 0.5887], ["O", 0.8781, 0.7117, 0.5121], ["O", 0.8822, 0.877, 0.7118], ["O", 0.2627, 0.6041, 0.7617], ["O", 0.9965, 0.083, 0.4547], ["Si", 0.4212, 0.0988, 0.763], ["Be", 0.2266, 0.9615, 0.5313], ["Si", 0.1698, 0.979, 0.7849], ["O", 0.7822, 0.215, 0.9193], ["O", 0.4886, 0.7165, 0.5737], ["Si", 0.1734, 0.3622, 0.6013], ["O", 0.5097, 0.9775, 0.766], ["O", 0.3308, 0.9136, 0.5593], ["O", 0.7581, 0.8632, 0.8838], ["O", 0.3893, 0.3987, 0.4287], ["Si", 0.186, 0.2331, 0.5164], ["O", 0.3141, 0.4643, 0.8906], ["Si", 0.5726, 0.2179, 0.6924], ["Si", 0.3518, 0.772, 0.5664], ["O", 0.7101, 0.3583, 0.5458], ["O", 0.6293, 0.5897, 0.6181], ["Si", 0.7758, 0.0635, 0.5395], ["O", 0.5273, 0.7168, 0.9557], ["Be", 0.2401, 0.7132, 0.7955], ["O", 0.1651, 0.5106, 0.6079], ["O", 0.1571, 0.8659, 0.5041], ["O", 0.8011, 0.7068, 0.6601], ["Si", 0.686, 0.1936, 0.6134], ["O", 0.8731, 0.3552, 0.9952], ["O", 0.7238, 0.7117, 0.7405], ["O", 0.5505, 0.399, 0.8332], ["O", 0.2085, 0.629, 0.6795]]}, "structure_after_r2scan": {"lattice_angstrom": [[10.88, 0.0, 0.0], [0.0, 10.88, 0.0], [0.0, 0.0, 32.635]], "sites_fractional": [["Si", 0.9609, 0.9872, 0.4171], ["Si", 0.2866, 0.2872, 0.4262], ["Si", 0.9884, 0.5165, 0.4063], ["Si", 0.2653, 0.7658, 0.4134], ["Si", 0.4585, 0.9822, 0.4195], ["Si", 0.7504, 0.2489, 0.4182], ["Si", 0.4826, 0.5115, 0.4218], ["Si", 0.7717, 0.7684, 0.4133], ["Si", 0.1282, 0.3722, 0.3808], ["Si", 0.371, 0.1365, 0.3782], ["Si", 0.1202, 0.8871, 0.3777], ["Si", 0.3751, 0.6287, 0.372], ["Si", 0.6294, 0.3926, 0.3802], ["Si", 0.8611, 0.123, 0.3717], ["Si", 0.6174, 0.8821, 0.379], ["Si", 0.8721, 0.6424, 0.3659], ["Si", 1.0, 0.2496, 0.3354], ["Si", 0.2498, 0.0072, 0.3352], ["Si", 0.012, 0.7612, 0.3314], ["Si", 0.2473, 0.4981, 0.3344], ["Si", 0.5066, 0.2563, 0.3368], ["Si", 0.7411, 0.9952, 0.3327], ["Si", 0.5038, 0.7537, 0.3338], ["Si", 0.7487, 0.5003, 0.3325], ["Si", 0.125, 0.125, 0.2917], ["Si", 0.375, 0.375, 0.2917], ["Si", 0.125, 0.625, 0.2917], ["Si", 0.375, 0.875, 0.2917], ["Si", 0.625, 0.125, 0.2917], ["Si", 0.875, 0.375, 0.2917], ["Si", 0.625, 0.625, 0.2917], ["Si", 0.875, 0.875, 0.2917], ["Si", 0.0, 0.0, 0.25], ["Si", 0.25, 0.25, 0.25], ["Si", 0.0, 0.5, 0.25], ["Si", 0.25, 0.75, 0.25], ["Si", 0.5, 0.0, 0.25], ["Si", 0.75, 0.25, 0.25], ["Si", 0.5, 0.5, 0.25], ["Si", 0.75, 0.75, 0.25], ["Si", 0.125, 0.375, 0.2084], ["Si", 0.375, 0.125, 0.2084], ["Si", 0.125, 0.875, 0.2084], ["Si", 0.375, 0.625, 0.2084], ["Si", 0.625, 0.375, 0.2084], ["Si", 0.875, 0.125, 0.2084], ["Si", 0.625, 0.875, 0.2084], ["Si", 0.875, 0.625, 0.2084], ["Si", 0.0, 0.25, 0.1667], ["Si", 0.25, 0.0, 0.1667], ["Si", 0.0, 0.75, 0.1667], ["Si", 0.25, 0.5, 0.1667], ["Si", 0.5, 0.25, 0.1667], ["Si", 0.75, 0.0, 0.1667], ["Si", 0.5, 0.75, 0.1667], ["Si", 0.75, 0.5, 0.1667], ["Si", 0.125, 0.125, 0.125], ["Si", 0.375, 0.375, 0.125], ["Si", 0.125, 0.625, 0.125], ["Si", 0.375, 0.875, 0.125], ["Si", 0.625, 0.125, 0.125], ["Si", 0.875, 0.375, 0.125], ["Si", 0.625, 0.625, 0.125], ["Si", 0.875, 0.875, 0.125], ["Si", 0.007, 0.9946, 0.085], ["Si", 0.2543, 0.2452, 0.0828], ["Si", 0.0009, 0.4948, 0.0831], ["Si", 0.2577, 0.7412, 0.085], ["Si", 0.5054, 0.9988, 0.0822], ["Si", 0.7475, 0.2482, 0.0827], ["Si", 0.4996, 0.5012, 0.0823], ["Si", 0.7512, 0.7425, 0.0817], ["Si", 0.1264, 0.3665, 0.042], ["Si", 0.3827, 0.1266, 0.0402], ["Si", 0.1304, 0.8624, 0.0461], ["Si", 0.3721, 0.6195, 0.0391], ["Si", 0.6165, 0.3721, 0.0404], ["Si", 0.8759, 0.1128, 0.0448], ["Si", 0.6233, 0.8665, 0.0394], ["Si", 0.8783, 0.6167, 0.0395], ["Si", 0.9761, 0.2569, 0.0042], ["Si", 0.2675, 0.9756, 0.0077], ["Si", 0.0189, 0.7395, 0.9997], ["Si", 0.223, 0.5099, 0.9992], ["Si", 0.5043, 0.2471, 0.9933], ["Si", 0.7954, 0.9513, 0.0057], ["Si", 0.4681, 0.7718, 0.9977], ["Si", 0.7687, 0.4663, 0.0012], ["O", 0.6317, 0.6128, 0.8095], ["O", 0.1802, 0.0473, 0.9745], ["O", 0.4468, 0.2987, 0.9513], ["Si", 0.6226, 0.9296, 0.7872], ["Si", 0.9115, 0.3258, 0.6387], ["O", 0.5039, 0.258, 0.5085], ["O", 0.2729, 0.3153, 0.6347], ["O", 0.2126, 0.3192, 0.5547], ["O", 0.8314, 0.9251, 0.5322], ["Si", 0.2517, 0.6026, 0.6307], ["O", 0.972, 0.5583, 0.4517], ["O", 0.8661, 0.2886, 0.4476], ["O", 0.031, 0.3059, 0.6097], ["O", 0.3662, 0.8796, 0.9866], ["O", 0.0309, 0.7779, 0.9507], ["O", 0.309, 0.684, 0.525], ["O", 0.3206, 0.6959, 0.9062], ["Si", 0.0009, 0.6994, 0.9105], ["Si", 0.0265, 0.0679, 0.8574], ["O", 0.3821, 0.5279, 0.6361], ["Si", 0.6904, 0.1015, 0.941], ["Si", 0.7755, 0.4782, 0.5489], ["O", 0.2699, 0.0519, 0.7593], ["O", 0.3073, 0.3837, 0.8067], ["O", 0.1312, 0.0627, 0.8234], ["O", 0.9286, 0.6245, 0.7207], ["Si", 0.7586, 0.6467, 0.614], ["O", 0.1025, 0.5985, 0.8987], ["O", 0.6496, 0.1822, 0.4469], ["Si", 0.2416, 0.591, 0.8826], ["Si", 0.9534, 0.4806, 0.7111], ["Si", 0.6144, 0.9293, 0.8767], ["O", 0.4564, 0.1623, 0.7189], ["O", 0.8971, 0.8462, 0.0065], ["O", 0.6446, 0.7865, 0.5051], ["Si", 0.3313, 0.3384, 0.9188], ["Si", 0.4682, 0.7099, 0.9065], ["O", 0.9124, 0.4003, 0.9121], ["O", 0.0888, 0.031, 0.9015], ["O", 0.1887, 0.0906, 0.5274], ["O", 0.515, 0.5864, 0.4618], ["O", 0.87, 0.6329, 0.9175], ["O", 0.86, 0.1579, 0.5178], ["Si", 0.6028, 0.5206, 0.8474], ["Si", 0.188, 0.7187, 0.4996], ["Si", 0.9551, 0.5903, 0.5006], ["O", 0.3247, 0.4336, 0.7061], ["Si", 0.1355, 0.1246, 0.9361], ["O", 0.2458, 0.6165, 0.8328], ["O", 0.0016, 0.2032, 0.952], ["O", 0.8908, 0.1258, 0.7413], ["O", 0.9737, 0.205, 0.8696], ["Be", 0.2709, 0.5108, 0.8005], ["O", 0.2728, 0.4352, 0.9611], ["O", 0.7586, 0.7602, 0.5818], ["Si", 0.9428, 0.1999, 0.4802], ["Si", 0.7666, 0.7906, 0.5324], ["O", 0.6416, 0.0652, 0.5189], ["O", 0.7292, 0.4849, 0.8711], ["O", 0.6864, 0.2514, 0.7193], ["Si", 0.8361, 0.2445, 0.7188], ["O", 0.6277, 0.1326, 0.6558], ["O", 0.0951, 0.4567, 0.7224], ["O", 0.2673, 0.727, 0.6055], ["O", 0.7763, 0.3041, 0.6182], ["O", 0.0914, 0.6151, 0.5156], ["O", 0.0278, 0.9527, 0.7624], ["O", 0.782, 0.9975, 0.9585], ["O", 0.3653, 0.8682, 0.4279], ["Si", 0.8289, 0.7277, 0.7063], ["Si", 0.4144, 0.3087, 0.8296], ["O", 0.4698, 0.0459, 0.4643], ["O", 0.6125, 0.9919, 0.8325], ["O", 0.2133, 0.8412, 0.7949], ["O", 0.5977, 0.0377, 0.9098], ["O", 0.9082, 0.9879, 0.8434], ["Si", 0.8035, 0.503, 0.9129], ["O", 0.209, 0.6853, 0.4502], ["O", 0.7578, 0.0841, 0.5884], ["Si", 0.3741, 0.3967, 0.6605], ["O", 0.6185, 0.1568, 0.9799], ["O", 0.8771, 0.3781, 0.7372], ["O", 0.2673, 0.2499, 0.473], ["O", 0.4827, 0.4487, 0.5623], ["O", 0.0543, 0.2793, 0.4968], ["O", 0.5256, 0.5943, 0.8824], ["O", 0.7563, 0.97, 0.769], ["Si", 0.5508, 0.5795, 0.5731], ["O", 0.6633, 0.5743, 0.5378], ["O", 0.9242, 0.4567, 0.6628], ["O", 0.8878, 0.4686, 0.5172], ["Si", 0.5556, 0.3234, 0.5501], ["Si", 0.5649, 0.1394, 0.4859], ["Be", 0.6221, 0.6744, 0.4769], ["Si", 0.8625, 0.8469, 0.851], ["O", 0.5024, 0.8347, 0.8826], ["O", 0.7201, 0.4908, 0.9543], ["O", 0.1205, 0.6168, 0.9936], ["O", 0.8373, 0.5352, 0.5907], ["O", 0.3958, 0.2671, 0.877], ["O", 0.5066, 0.3344, 0.6673], ["O", 0.9048, 0.225, 0.675], ["O", 0.2192, 0.2358, 0.9242], ["Si", 0.8892, 0.9777, 0.7457], ["Si", 0.6929, 0.7313, 0.7875], ["O", 0.7238, 0.6652, 0.443], ["O", 0.4392, 0.1871, 0.8006], ["O", 0.8248, 0.7637, 0.8116], ["O", 0.8692, 0.8743, 0.4298], ["O", 0.9831, 0.7873, 0.8714], ["Si", 0.22, 0.5341, 0.7166], ["Si", 0.9105, 0.2551, 0.9107], ["O", 0.5585, 0.2286, 0.5879], ["O", 0.8726, 0.7058, 0.5109], ["O", 0.875, 0.87, 0.7103], ["O", 0.2494, 0.5991, 0.7611], ["O", 0.9922, 0.0787, 0.4548], ["Si", 0.4128, 0.0981, 0.7617], ["Be", 0.2238, 0.9557, 0.5296], ["Si", 0.1628, 0.9744, 0.7836], ["O", 0.775, 0.2039, 0.9186], ["O", 0.4831, 0.7084, 0.5725], ["Si", 0.1697, 0.3596, 0.6006], ["O", 0.5023, 0.9769, 0.7634], ["O", 0.3308, 0.9082, 0.5563], ["O", 0.7439, 0.8548, 0.8814], ["O", 0.3861, 0.3978, 0.4275], ["Si", 0.1849, 0.2292, 0.5155], ["O", 0.2979, 0.4581, 0.8892], ["Si", 0.5667, 0.2181, 0.6916], ["Si", 0.3481, 0.7667, 0.5648], ["O", 0.702, 0.3504, 0.5428], ["O", 0.6245, 0.5798, 0.6165], ["Si", 0.775, 0.0571, 0.5402], ["O", 0.5166, 0.7179, 0.9538], ["Be", 0.2298, 0.7078, 0.7947], ["O", 0.1609, 0.5083, 0.6063], ["O", 0.1514, 0.8591, 0.5034], ["O", 0.7956, 0.6962, 0.6589], ["Si", 0.6811, 0.1873, 0.6131], ["O", 0.8717, 0.3574, 0.9937], ["O", 0.717, 0.7049, 0.7388], ["O", 0.5368, 0.4003, 0.8301], ["O", 0.2055, 0.6281, 0.6779]]}, "definitions": "The barrier for holes is the channel's valence edge less the insulator's, and that for electrons is the insulator's conduction edge less the channel's. By our own rule, the glass's valence edge passes over one filled level for every 20 anions, which in oxides usually puts it 0.2 to 0.7 eV under the highest, and with nitrogen can put it further. Its conduction edge passes over up to as many empty levels that are spread over fewer than ten atoms.", "run_times": ["r²SCAN and HSE06 on the channel's crystal in our DFT code (8 atoms): 26 s on 16 vCPUs (Intel Xeon).", "melt, quench and vibrations of the glass with PET-MAD, 6 runs (116 atoms): 2,391 to 2,605 s each on 4 vCPUs (AMD EPYC).", "r²SCAN relaxation of the glass in our DFT code, 6 runs (116 atoms): 122 to 390 s each on 16 vCPUs (AMD EPYC, Intel Xeon).", "levels of the glass in our DFT code, once with HSE06 and twice with dielectric-dependent PBE0, 6 runs (116 atoms): 245 to 318 s each on 16 vCPUs (AMD EPYC, Intel Xeon).", "melt and quench of the insulator on the channel with PET-MAD, 10 runs (232 atoms): 1,184 to 1,641 s each on 16 vCPUs (AMD EPYC).", "r²SCAN relaxation of the stack in our DFT code, 10 runs (232 atoms): 97 to 376 s each on 16 vCPUs (AMD EPYC, Intel Xeon)."]}